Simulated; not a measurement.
{"series": "Thermal ALD on Co(0001) from Co(acac)3", "what_changes": "the co-reactant", "about": "These values are gathered from the members' own records, and the series may have further members that aren't given here. A pair of members is compared in the methods that have both. The methods disagree on it if two put it in opposite orders, each by more than any stated margin, and it's otherwise too close to tell if one is within that margin. Signs are counted likewise. A percentage is null where the mean size is within the margin. Agreement between methods doesn't show that they're right.", "quantities": [{"quantity": "the lowest temperature at which the film grows, limited or not, in K", "methods_and_checks": ["Our own mean-field simulations of thermal ALD on one face of the film, every 25 °C from 50 to 650 °C, with rate constants from plane-wave DFT: rev-vdW-DF2's structures and vibrations, and each functional's single points. Doses are 10 Pa of the precursor for 2 s and 100 Pa of each co-reactant for 10 s. optB88-vdW is close kin to rev-vdW-DF2, and RPBE has no dispersion, which can give a molecule a false barrier to landing. The model has only the film's own surface and buries free carbon only where a quantity says so, so it can miss the decomposition that ends a real window. It assumes that by-products never return, so that an uphill cycle can run, that a dose of Si or B limits itself, and that just one layer of a compound film can react in a cycle, and mixes freely. It also assumes that H and a co-reactant's own species don't crowd the precursor's, though in DFT's layers they do. Many windows rest on that, so a note gives rev-vdW-DF2's value with shared crowding where it differs. Each cycle has its own list of steps, whose choice can change a carbon-bearing precursor's growth hundreds of times, and decide whether there is any. A full layer can jam, since a step's products need their whole size in it, which can give a false lack of growth. Growth can be very sensitive to those sizes: making one residue 7% smaller cut one cycle's a hundredfold, and giving fragments that differ only in H their own sizes, in place of one, moved some onsets by over 200 K, in several functionals alike. Growth counts as the film's where it's near its composition, the precursor doesn't go on depositing with its residues, and no one foreign solid stays favoured, with over one atom a nm² of its foreign elements on the face, through all the doses (in unlimited growth, the precursor's) of the last cycle, or of most of the last ones where they swing. One usually is after some dose, so a real film may be impure. Growth doesn't count as self-limited where a longer dose of the precursor, or of a co-reactant with Al or Zn, was found to raise the deposit steeply, to several layers. All four functionals put every checked deposition from a halide, a carbonyl or RuO4 too far uphill, by about half of its enthalpy's mean size, so a lack of growth, or etching, may be false even where they agree. This model missed our pass mark against published processes (70% of each outcome right, and temperatures within 50 K, better than guessing their median and 75% in order). So did an earlier version, whose cases guided its changes. It ran at its own doses, on flat faces, and is fitted to no case, but wasn't built blind to any. Growth counted, self-limited or not, at any temperature that the paper tried, unless one foreign solid stayed favoured. The figures are rev-vdW-DF2's. Its new cases are too few for a pass. Of 6 processes that grew the metal, it grew it in 3, but all of those are just old cases with one more dose. In 6 that grew an oxide or a nitride, it grew no metal, but nothing else either. For 7 precursors, its temperatures of decomposition were a mean 219 K from the published ones (42% of the absolute temperature; +162 K with its sign), or 120 K (23%; +40 K) if their carbon can become graphite, against 85 K for guessing their median. Many of the published ones are only upper bounds, and one is disputed. On the old cases, which are no test of the changes, it grew the metal in 19 of the 24 that did (RPBE in 4, and rev-vdW-DF2 in 2 if every adsorbate crowds every other), and wrongly in 3 of the 11 that didn't. It was off by 78 K (16%; +58 K) in 18 lowest reported temperatures of growth, against 47 K for guessing, and by 267 K (50%; +255 K) in 8 of decomposition, or 126 K (24%; +37 K) with graphite, against 86 K. Temperatures outside 50 to 650 °C count as those ends, and without graphite 9 of the 15 precursors didn't decompose below 650 °C. Most of the processes that grew the metal burn the ligands of Ru, Rh or Ir, and none confirms the model's growth from a chloride, or of a silicide or an aluminide. The model also missed our pass mark on published processes for Co, Cu, Ni, Pt, W and four nitrides, with no silicide or aluminide among them. They were listed beforehand, but the model was then changed after runs on closely related cycles, and a few weren't calculated. In rev-vdW-DF2 it grew the metal in 13 of 15 that did (7 if every adsorbate crowds every other, and 4 in RPBE), though two of those were only a Cu precursor's own decomposition. The count stayed at 13 until more of nitrogen's steps were added, which made it 14, but that came after these results had been seen, so the gain is no test. It grew the metal in just 2 of 12 more that had been set aside as poorer tests. It grew a conducting nitride in 2 of 10 that did, and only from 450 °C. Of 28 that gave an oxide, another nitride or nothing, it wrongly grew the conductor in 11 (4 with that crowding), and nothing in 14. With O₂ or O₃ as the only co-reactant, all 12 processes of Co, Cu, Ni and W really gave oxides, but it gave the metal in 7. It was off by a mean 122 K (23% of the absolute temperature; +89 K with its sign) in 11 lowest reported temperatures of growth, most of all on the nitrides, against 79 K for guessing their median. In 11 temperatures of decomposition, many only bounds and none on Cu or Ni, it was off by 264 K (51%; +264 K), or 135 K (26%; +84 K) with graphite, against 66 K. Those figures count as 650 °C the 2 that didn't grow below that, and the 7 that didn't decompose (1 with graphite)."], "members": [{"member": "(CH3)2NNH2", "note": "None up to 923 K in rev-vdW-DF2, r²SCAN+rVV10, optB88-vdW and RPBE. With no Hubbard U, rev-vdW-DF2 forms CoO from its elements with a static energy of -1.58 eV, 32% less in size than r²SCAN+rVV10's -2.33, so it may miss an oxide. As the precursor lands, a ligand already lets go of much of its hold on the metal, so its binding includes that, and its first barriers aren't those of the whole molecule. Whether a search finds such a form is partly chance, and can make similar precursors' binding differ by over 2 eV. The precursor's carbon has no sink in the model's main runs, so any that stays shuts the face, and limits the growth by assumption. A lack of deposition by the precursor alone, or a window's upper end, is therefore no sign that it's stable. In the other limit, if its carbon can also become graphite with no barrier, which may be too easy, the precursor alone first goes on depositing at 175 °C in rev-vdW-DF2. Only bare C atoms and chains become graphite, so any other fragments can jam the face, and delay that by over 100 K. Near or below the simulated amounts of C*, DFT's layers rebuild the face or react, so their saturation is unsure, and a real face may go on reacting."}, {"member": "(CH3)3CNH2", "note": "None up to 923 K in rev-vdW-DF2, r²SCAN+rVV10, optB88-vdW and RPBE. With no Hubbard U, rev-vdW-DF2 forms CoO from its elements with a static energy of -1.58 eV, 32% less in size than r²SCAN+rVV10's -2.33, so it may miss an oxide. As the precursor lands, a ligand already lets go of much of its hold on the metal, so its binding includes that, and its first barriers aren't those of the whole molecule. Whether a search finds such a form is partly chance, and can make similar precursors' binding differ by over 2 eV. The precursor's carbon has no sink in the model's main runs, so any that stays shuts the face, and limits the growth by assumption. A lack of deposition by the precursor alone, or a window's upper end, is therefore no sign that it's stable. In the other limit, if its carbon can also become graphite with no barrier, which may be too easy, the precursor alone first goes on depositing at 175 °C in rev-vdW-DF2. Only bare C atoms and chains become graphite, so any other fragments can jam the face, and delay that by over 100 K. Near or below the simulated amounts of C*, DFT's layers rebuild the face or react, so their saturation is unsure, and a real face may go on reacting."}, {"member": "Al(CH3)3", "note": "None up to 923 K in rev-vdW-DF2, r²SCAN+rVV10, optB88-vdW and RPBE. In r²SCAN+rVV10 it may lie at a temperature above 673 K whose equations couldn't be integrated. With no Hubbard U, rev-vdW-DF2 forms CoO from its elements with a static energy of -1.58 eV, 32% less in size than r²SCAN+rVV10's -2.33, so it may miss an oxide. As the precursor lands, a ligand already lets go of much of its hold on the metal, so its binding includes that, and its first barriers aren't those of the whole molecule. Whether a search finds such a form is partly chance, and can make similar precursors' binding differ by over 2 eV. The precursor's carbon has no sink in the model's main runs, so any that stays shuts the face, and limits the growth by assumption. A lack of deposition by the precursor alone, or a window's upper end, is therefore no sign that it's stable. In the other limit, if its carbon can also become graphite with no barrier, which may be too easy, the precursor alone first goes on depositing at 175 °C in rev-vdW-DF2. Only bare C atoms and chains become graphite, so any other fragments can jam the face, and delay that by over 100 K. Near or below the simulated amounts of C*, DFT's layers rebuild the face or react, so their saturation is unsure, and a real face may go on reacting."}, {"member": "AlH3(N(CH3)3)", "note": "None up to 923 K in rev-vdW-DF2, r²SCAN+rVV10, optB88-vdW and RPBE. With no Hubbard U, rev-vdW-DF2 forms CoO from its elements with a static energy of -1.58 eV, 32% less in size than r²SCAN+rVV10's -2.33, so it may miss an oxide. As the precursor lands, a ligand already lets go of much of its hold on the metal, so its binding includes that, and its first barriers aren't those of the whole molecule. Whether a search finds such a form is partly chance, and can make similar precursors' binding differ by over 2 eV. The precursor's carbon has no sink in the model's main runs, so any that stays shuts the face, and limits the growth by assumption. A lack of deposition by the precursor alone, or a window's upper end, is therefore no sign that it's stable. In the other limit, if its carbon can also become graphite with no barrier, which may be too easy, the precursor alone first goes on depositing at 175 °C in rev-vdW-DF2. Only bare C atoms and chains become graphite, so any other fragments can jam the face, and delay that by over 100 K. Near or below the simulated amounts of C*, DFT's layers rebuild the face or react, so their saturation is unsure, and a real face may go on reacting."}, {"member": "B2H6", "note": "None up to 923 K in rev-vdW-DF2, r²SCAN+rVV10, optB88-vdW and RPBE. With no Hubbard U, rev-vdW-DF2 forms CoO from its elements with a static energy of -1.58 eV, 32% less in size than r²SCAN+rVV10's -2.33, so it may miss an oxide. As the precursor lands, a ligand already lets go of much of its hold on the metal, so its binding includes that, and its first barriers aren't those of the whole molecule. Whether a search finds such a form is partly chance, and can make similar precursors' binding differ by over 2 eV. The precursor's carbon has no sink in the model's main runs, so any that stays shuts the face, and limits the growth by assumption. A lack of deposition by the precursor alone, or a window's upper end, is therefore no sign that it's stable. In the other limit, if its carbon can also become graphite with no barrier, which may be too easy, the precursor alone first goes on depositing at 175 °C in rev-vdW-DF2. Only bare C atoms and chains become graphite, so any other fragments can jam the face, and delay that by over 100 K. Near or below the simulated amounts of B* and C*, DFT's layers rebuild the face or react, so their saturation is unsure, and a real face may go on reacting."}, {"member": "CH3CH(CH3)OH", "note": "None up to 923 K in rev-vdW-DF2, r²SCAN+rVV10, optB88-vdW and RPBE. With no Hubbard U, rev-vdW-DF2 forms CoO from its elements with a static energy of -1.58 eV, 32% less in size than r²SCAN+rVV10's -2.33, so it may miss an oxide. As the precursor lands, a ligand already lets go of much of its hold on the metal, so its binding includes that, and its first barriers aren't those of the whole molecule. Whether a search finds such a form is partly chance, and can make similar precursors' binding differ by over 2 eV. The precursor's carbon has no sink in the model's main runs, so any that stays shuts the face, and limits the growth by assumption. A lack of deposition by the precursor alone, or a window's upper end, is therefore no sign that it's stable. In the other limit, if its carbon can also become graphite with no barrier, which may be too easy, the precursor alone first goes on depositing at 175 °C in rev-vdW-DF2. Only bare C atoms and chains become graphite, so any other fragments can jam the face, and delay that by over 100 K. Near or below the simulated amounts of C*, DFT's layers rebuild the face or react, so their saturation is unsure, and a real face may go on reacting."}, {"member": "CH3CH2I and then H2", "note": "None up to 923 K in RPBE. With shared crowding, 523 K. The cycles already deposit from 423 K in rev-vdW-DF2 (solid C), 473 K in r²SCAN+rVV10 (solid C) and 423 K in optB88-vdW (solid C), and only the favouring of that solid keeps this from counting. How much of it would form wasn't calculated. At 350 °C rev-vdW-DF2 favours solid C after Co(acac)3, by 0.74 eV an atom; and C after CH3CH2I, by 1.00 eV an atom. The model keeps such atoms on top, for another dose to remove, so a real film may be less pure, or that solid. With no Hubbard U, rev-vdW-DF2 forms CoO from its elements with a static energy of -1.58 eV, 32% less in size than r²SCAN+rVV10's -2.33, so it may miss an oxide. As the precursor lands, a ligand already lets go of much of its hold on the metal, so its binding includes that, and its first barriers aren't those of the whole molecule. Whether a search finds such a form is partly chance, and can make similar precursors' binding differ by over 2 eV. The precursor's carbon has no sink in the model's main runs, so any that stays shuts the face, and limits the growth by assumption. A lack of deposition by the precursor alone, or a window's upper end, is therefore no sign that it's stable. In the other limit, if its carbon can also become graphite with no barrier, which may be too easy, the precursor alone first goes on depositing at 175 °C in rev-vdW-DF2. Only bare C atoms and chains become graphite, so any other fragments can jam the face, and delay that by over 100 K. Up to 400 °C the film is etched as CoI2 in only some functionals (350 to 400 °C in RPBE), so that may be their error. Near or below the simulated amounts of C*, DFT's layers rebuild the face or react, so their saturation is unsure, and a real face may go on reacting.", "rev-vdW-DF2": 573.0, "r²SCAN+rVV10": 623.0, "optB88-vdW": 523.0}, {"member": "CH3CH2OH", "note": "None up to 923 K in rev-vdW-DF2, r²SCAN+rVV10, optB88-vdW and RPBE. With no Hubbard U, rev-vdW-DF2 forms CoO from its elements with a static energy of -1.58 eV, 32% less in size than r²SCAN+rVV10's -2.33, so it may miss an oxide. As the precursor lands, a ligand already lets go of much of its hold on the metal, so its binding includes that, and its first barriers aren't those of the whole molecule. Whether a search finds such a form is partly chance, and can make similar precursors' binding differ by over 2 eV. The precursor's carbon has no sink in the model's main runs, so any that stays shuts the face, and limits the growth by assumption. A lack of deposition by the precursor alone, or a window's upper end, is therefore no sign that it's stable. In the other limit, if its carbon can also become graphite with no barrier, which may be too easy, the precursor alone first goes on depositing at 175 °C in rev-vdW-DF2. Only bare C atoms and chains become graphite, so any other fragments can jam the face, and delay that by over 100 K. Near or below the simulated amounts of C*, DFT's layers rebuild the face or react, so their saturation is unsure, and a real face may go on reacting."}, {"member": "CH3OH", "note": "None up to 923 K in rev-vdW-DF2, r²SCAN+rVV10, optB88-vdW and RPBE. With no Hubbard U, rev-vdW-DF2 forms CoO from its elements with a static energy of -1.58 eV, 32% less in size than r²SCAN+rVV10's -2.33, so it may miss an oxide. As the precursor lands, a ligand already lets go of much of its hold on the metal, so its binding includes that, and its first barriers aren't those of the whole molecule. Whether a search finds such a form is partly chance, and can make similar precursors' binding differ by over 2 eV. The precursor's carbon has no sink in the model's main runs, so any that stays shuts the face, and limits the growth by assumption. A lack of deposition by the precursor alone, or a window's upper end, is therefore no sign that it's stable. In the other limit, if its carbon can also become graphite with no barrier, which may be too easy, the precursor alone first goes on depositing at 175 °C in rev-vdW-DF2. Only bare C atoms and chains become graphite, so any other fragments can jam the face, and delay that by over 100 K. Near or below the simulated amounts of C*, DFT's layers rebuild the face or react, so their saturation is unsure, and a real face may go on reacting."}, {"member": "H2", "note": "None up to 923 K in RPBE. With shared crowding, 498 K. The cycles already deposit from 448 K in rev-vdW-DF2 (solid C), 473 K in r²SCAN+rVV10 (solid C) and 423 K in optB88-vdW (solid C), and only the favouring of that solid keeps this from counting. How much of it would form wasn't calculated. At 350 °C rev-vdW-DF2 favours solid C after Co(acac)3, by 0.74 eV an atom. The model keeps such atoms on top, for another dose to remove, so a real film may be less pure, or that solid. With no Hubbard U, rev-vdW-DF2 forms CoO from its elements with a static energy of -1.58 eV, 32% less in size than r²SCAN+rVV10's -2.33, so it may miss an oxide. As the precursor lands, a ligand already lets go of much of its hold on the metal, so its binding includes that, and its first barriers aren't those of the whole molecule. Whether a search finds such a form is partly chance, and can make similar precursors' binding differ by over 2 eV. The precursor's carbon has no sink in the model's main runs, so any that stays shuts the face, and limits the growth by assumption. A lack of deposition by the precursor alone, or a window's upper end, is therefore no sign that it's stable. In the other limit, if its carbon can also become graphite with no barrier, which may be too easy, the precursor alone first goes on depositing at 175 °C in rev-vdW-DF2. Only bare C atoms and chains become graphite, so any other fragments can jam the face, and delay that by over 100 K. At 250 °C in r²SCAN+rVV10 the cycles don't settle, but swing, and their mean is given. Such swings need the model's uniform layer, and may not be real. Near or below the simulated amounts of C*, DFT's layers rebuild the face or react, so their saturation is unsure, and a real face may go on reacting.", "rev-vdW-DF2": 573.0, "r²SCAN+rVV10": 598.0, "optB88-vdW": 523.0}, {"member": "H2O", "note": "None up to 923 K in RPBE. With shared crowding, none. The cycles already deposit from 473 K in rev-vdW-DF2 (solid C), 523 K in r²SCAN+rVV10 (solid C) and 498 K in optB88-vdW (solid C), and only the favouring of that solid keeps this from counting. How much of it would form wasn't calculated. At 325 °C rev-vdW-DF2 favours solid C after Co(acac)3, by 0.75 eV an atom; and Co3O4 after H2O, by 0.27 eV an atom. The model keeps such atoms on top, for another dose to remove, so a real film may be less pure, or that solid. With no Hubbard U, rev-vdW-DF2 forms CoO from its elements with a static energy of -1.58 eV, 32% less in size than r²SCAN+rVV10's -2.33, so it may miss an oxide. As the precursor lands, a ligand already lets go of much of its hold on the metal, so its binding includes that, and its first barriers aren't those of the whole molecule. Whether a search finds such a form is partly chance, and can make similar precursors' binding differ by over 2 eV. The precursor's carbon has no sink in the model's main runs, so any that stays shuts the face, and limits the growth by assumption. A lack of deposition by the precursor alone, or a window's upper end, is therefore no sign that it's stable. In the other limit, if its carbon can also become graphite with no barrier, which may be too easy, the precursor alone first goes on depositing at 175 °C in rev-vdW-DF2. Only bare C atoms and chains become graphite, so any other fragments can jam the face, and delay that by over 100 K. Near or below the simulated amounts of C*, DFT's layers rebuild the face or react, so their saturation is unsure, and a real face may go on reacting.", "rev-vdW-DF2": 523.0, "r²SCAN+rVV10": 598.0, "optB88-vdW": 523.0}, {"member": "H2O2", "note": "None up to 923 K in RPBE. With shared crowding, none. The cycles already deposit from 498 K in rev-vdW-DF2 (solid C), 473 K in r²SCAN+rVV10 (solid C) and 498 K in optB88-vdW (solid C), and only the favouring of that solid keeps this from counting. How much of it would form wasn't calculated. At 325 °C rev-vdW-DF2 favours solid C after Co(acac)3, by 0.75 eV an atom; and Co3O4 after H2O2, by 0.18 eV an atom. The model keeps such atoms on top, for another dose to remove, so a real film may be less pure, or that solid. With no Hubbard U, rev-vdW-DF2 forms CoO from its elements with a static energy of -1.58 eV, 32% less in size than r²SCAN+rVV10's -2.33, so it may miss an oxide. As the precursor lands, a ligand already lets go of much of its hold on the metal, so its binding includes that, and its first barriers aren't those of the whole molecule. Whether a search finds such a form is partly chance, and can make similar precursors' binding differ by over 2 eV. The precursor's carbon has no sink in the model's main runs, so any that stays shuts the face, and limits the growth by assumption. A lack of deposition by the precursor alone, or a window's upper end, is therefore no sign that it's stable. In the other limit, if its carbon can also become graphite with no barrier, which may be too easy, the precursor alone first goes on depositing at 175 °C in rev-vdW-DF2. Only bare C atoms and chains become graphite, so any other fragments can jam the face, and delay that by over 100 K. Near or below the simulated amounts of C*, DFT's layers rebuild the face or react, so their saturation is unsure, and a real face may go on reacting.", "rev-vdW-DF2": 523.0, "r²SCAN+rVV10": 548.0, "optB88-vdW": 523.0}, {"member": "HCHO", "note": "None up to 923 K in rev-vdW-DF2, r²SCAN+rVV10, optB88-vdW and RPBE. The cycles already deposit from 698 K in rev-vdW-DF2 (solid C) and 698 K in optB88-vdW (solid C), and only the favouring of that solid keeps this from counting. How much of it would form wasn't calculated. With no Hubbard U, rev-vdW-DF2 forms CoO from its elements with a static energy of -1.58 eV, 32% less in size than r²SCAN+rVV10's -2.33, so it may miss an oxide. As the precursor lands, a ligand already lets go of much of its hold on the metal, so its binding includes that, and its first barriers aren't those of the whole molecule. Whether a search finds such a form is partly chance, and can make similar precursors' binding differ by over 2 eV. The precursor's carbon has no sink in the model's main runs, so any that stays shuts the face, and limits the growth by assumption. A lack of deposition by the precursor alone, or a window's upper end, is therefore no sign that it's stable. In the other limit, if its carbon can also become graphite with no barrier, which may be too easy, the precursor alone first goes on depositing at 175 °C in rev-vdW-DF2. Only bare C atoms and chains become graphite, so any other fragments can jam the face, and delay that by over 100 K. Near or below the simulated amounts of C*, DFT's layers rebuild the face or react, so their saturation is unsure, and a real face may go on reacting."}, {"member": "HCOOH", "note": "None up to 923 K in RPBE. With shared crowding, none. The cycles already deposit from 548 K in rev-vdW-DF2 (solid C), 548 K in r²SCAN+rVV10 (solid C) and 523 K in optB88-vdW (solid C), and only the favouring of that solid keeps this from counting. How much of it would form wasn't calculated. At 375 °C rev-vdW-DF2 favours solid C after Co(acac)3, by 0.74 eV an atom. The model keeps such atoms on top, for another dose to remove, so a real film may be less pure, or that solid. With no Hubbard U, rev-vdW-DF2 forms CoO from its elements with a static energy of -1.58 eV, 32% less in size than r²SCAN+rVV10's -2.33, so it may miss an oxide. As the precursor lands, a ligand already lets go of much of its hold on the metal, so its binding includes that, and its first barriers aren't those of the whole molecule. Whether a search finds such a form is partly chance, and can make similar precursors' binding differ by over 2 eV. The precursor's carbon has no sink in the model's main runs, so any that stays shuts the face, and limits the growth by assumption. A lack of deposition by the precursor alone, or a window's upper end, is therefore no sign that it's stable. In the other limit, if its carbon can also become graphite with no barrier, which may be too easy, the precursor alone first goes on depositing at 175 °C in rev-vdW-DF2. Only bare C atoms and chains become graphite, so any other fragments can jam the face, and delay that by over 100 K. At 275 to 325 °C in r²SCAN+rVV10 the cycles don't settle, but swing, and their mean is given. Such swings need the model's uniform layer, and may not be real. Near or below the simulated amounts of C*, DFT's layers rebuild the face or react, so their saturation is unsure, and a real face may go on reacting.", "rev-vdW-DF2": 598.0, "r²SCAN+rVV10": 723.0, "optB88-vdW": 573.0}, {"member": "HI and then H2", "note": "None up to 923 K in r²SCAN+rVV10 and RPBE. With shared crowding, 823 K. The cycles already deposit from 448 K in rev-vdW-DF2 (solid C), 448 K in r²SCAN+rVV10 (solid C) and 423 K in optB88-vdW (solid C), and only the favouring of that solid keeps this from counting. How much of it would form wasn't calculated. At 350 °C rev-vdW-DF2 favours solid C after Co(acac)3, by 0.74 eV an atom; and C after HI, by 0.73 eV an atom. The model keeps such atoms on top, for another dose to remove, so a real film may be less pure, or that solid. With no Hubbard U, rev-vdW-DF2 forms CoO from its elements with a static energy of -1.58 eV, 32% less in size than r²SCAN+rVV10's -2.33, so it may miss an oxide. As the precursor lands, a ligand already lets go of much of its hold on the metal, so its binding includes that, and its first barriers aren't those of the whole molecule. Whether a search finds such a form is partly chance, and can make similar precursors' binding differ by over 2 eV. The precursor's carbon has no sink in the model's main runs, so any that stays shuts the face, and limits the growth by assumption. A lack of deposition by the precursor alone, or a window's upper end, is therefore no sign that it's stable. In the other limit, if its carbon can also become graphite with no barrier, which may be too easy, the precursor alone first goes on depositing at 175 °C in rev-vdW-DF2. Only bare C atoms and chains become graphite, so any other fragments can jam the face, and delay that by over 100 K. At 250 °C in r²SCAN+rVV10 the cycles don't settle, but swing, and their mean is given. Such swings need the model's uniform layer, and may not be real. Up to 400 °C the film is etched as CoI2 in only some functionals (350 to 400 °C in r²SCAN+rVV10; 250 to 400 °C in RPBE), so that may be their error. Near or below the simulated amounts of C*, DFT's layers rebuild the face or react, so their saturation is unsure, and a real face may go on reacting.", "rev-vdW-DF2": 573.0, "optB88-vdW": 523.0}, {"member": "N2O", "note": "None up to 923 K in RPBE. With shared crowding, none. The cycles already deposit from 498 K in rev-vdW-DF2 (solid C), 448 K in r²SCAN+rVV10 (solid C) and 498 K in optB88-vdW (solid C), and only the favouring of that solid keeps this from counting. How much of it would form wasn't calculated. At 350 °C rev-vdW-DF2 favours solid C after Co(acac)3, by 0.75 eV an atom; and Co3O4 after N2O, by 0.19 eV an atom. The model keeps such atoms on top, for another dose to remove, so a real film may be less pure, or that solid. With no Hubbard U, rev-vdW-DF2 forms CoO from its elements with a static energy of -1.58 eV, 32% less in size than r²SCAN+rVV10's -2.33, so it may miss an oxide. As the precursor lands, a ligand already lets go of much of its hold on the metal, so its binding includes that, and its first barriers aren't those of the whole molecule. Whether a search finds such a form is partly chance, and can make similar precursors' binding differ by over 2 eV. The precursor's carbon has no sink in the model's main runs, so any that stays shuts the face, and limits the growth by assumption. A lack of deposition by the precursor alone, or a window's upper end, is therefore no sign that it's stable. In the other limit, if its carbon can also become graphite with no barrier, which may be too easy, the precursor alone first goes on depositing at 175 °C in rev-vdW-DF2. Only bare C atoms and chains become graphite, so any other fragments can jam the face, and delay that by over 100 K. Near or below the simulated amounts of C*, DFT's layers rebuild the face or react, so their saturation is unsure, and a real face may go on reacting.", "rev-vdW-DF2": 548.0, "r²SCAN+rVV10": 548.0, "optB88-vdW": 548.0}, {"member": "NH3", "note": "None up to 923 K in RPBE. With shared crowding, 623 K. The cycles already deposit from 548 K in rev-vdW-DF2 (solid C), 623 K in r²SCAN+rVV10 (solid C) and 548 K in optB88-vdW (solid C), and only the favouring of that solid keeps this from counting. How much of it would form wasn't calculated. At 375 °C rev-vdW-DF2 favours solid C after Co(acac)3, by 0.74 eV an atom. The model keeps such atoms on top, for another dose to remove, so a real film may be less pure, or that solid. With no Hubbard U, rev-vdW-DF2 forms CoO from its elements with a static energy of -1.58 eV, 32% less in size than r²SCAN+rVV10's -2.33, so it may miss an oxide. As the precursor lands, a ligand already lets go of much of its hold on the metal, so its binding includes that, and its first barriers aren't those of the whole molecule. Whether a search finds such a form is partly chance, and can make similar precursors' binding differ by over 2 eV. The precursor's carbon has no sink in the model's main runs, so any that stays shuts the face, and limits the growth by assumption. A lack of deposition by the precursor alone, or a window's upper end, is therefore no sign that it's stable. In the other limit, if its carbon can also become graphite with no barrier, which may be too easy, the precursor alone first goes on depositing at 175 °C in rev-vdW-DF2. Only bare C atoms and chains become graphite, so any other fragments can jam the face, and delay that by over 100 K. At 325 °C in r²SCAN+rVV10 the cycles don't settle, but swing, and their mean is given. Such swings need the model's uniform layer, and may not be real. Near or below the simulated amounts of C*, DFT's layers rebuild the face or react, so their saturation is unsure, and a real face may go on reacting.", "rev-vdW-DF2": 648.0, "r²SCAN+rVV10": 673.0, "optB88-vdW": 648.0}, {"member": "NH3 and then H2", "note": "None up to 923 K in RPBE. With shared crowding, 598 K. The cycles already deposit from 448 K in rev-vdW-DF2 (solid C), 448 K in r²SCAN+rVV10 (solid C) and 423 K in optB88-vdW (solid C), and only the favouring of that solid keeps this from counting. How much of it would form wasn't calculated. At 350 °C rev-vdW-DF2 favours solid C after Co(acac)3, by 0.74 eV an atom; and C after NH3, by 0.40 eV an atom. The model keeps such atoms on top, for another dose to remove, so a real film may be less pure, or that solid. With no Hubbard U, rev-vdW-DF2 forms CoO from its elements with a static energy of -1.58 eV, 32% less in size than r²SCAN+rVV10's -2.33, so it may miss an oxide. As the precursor lands, a ligand already lets go of much of its hold on the metal, so its binding includes that, and its first barriers aren't those of the whole molecule. Whether a search finds such a form is partly chance, and can make similar precursors' binding differ by over 2 eV. The precursor's carbon has no sink in the model's main runs, so any that stays shuts the face, and limits the growth by assumption. A lack of deposition by the precursor alone, or a window's upper end, is therefore no sign that it's stable. In the other limit, if its carbon can also become graphite with no barrier, which may be too easy, the precursor alone first goes on depositing at 175 °C in rev-vdW-DF2. Only bare C atoms and chains become graphite, so any other fragments can jam the face, and delay that by over 100 K. Near or below the simulated amounts of C*, DFT's layers rebuild the face or react, so their saturation is unsure, and a real face may go on reacting.", "rev-vdW-DF2": 573.0, "r²SCAN+rVV10": 598.0, "optB88-vdW": 523.0}, {"member": "O2", "note": "None up to 923 K in RPBE. With shared crowding, none. The cycles already deposit from 573 K in r²SCAN+rVV10 (solid Co3O4) and 523 K in optB88-vdW (solid Co3O4), and only the favouring of that solid keeps this from counting. How much of it would form wasn't calculated. At 325 °C rev-vdW-DF2 favours solid C after Co(acac)3, by 0.75 eV an atom; and Co3O4 after O2, by 0.71 eV an atom. The model keeps such atoms on top, for another dose to remove, so a real film may be less pure, or that solid. With O2 or O3 alone, all 12 checked published processes of Co, Cu, Ni and W gave oxides, which can't grow in these cycles, so the growth of metallic Co is probably false. With no Hubbard U, rev-vdW-DF2 forms CoO from its elements with a static energy of -1.58 eV, 32% less in size than r²SCAN+rVV10's -2.33, so it may miss an oxide. As the precursor lands, a ligand already lets go of much of its hold on the metal, so its binding includes that, and its first barriers aren't those of the whole molecule. Whether a search finds such a form is partly chance, and can make similar precursors' binding differ by over 2 eV. The precursor's carbon has no sink in the model's main runs, so any that stays shuts the face, and limits the growth by assumption. A lack of deposition by the precursor alone, or a window's upper end, is therefore no sign that it's stable. In the other limit, if its carbon can also become graphite with no barrier, which may be too easy, the precursor alone first goes on depositing at 175 °C in rev-vdW-DF2. Only bare C atoms and chains become graphite, so any other fragments can jam the face, and delay that by over 100 K. CoO leaves as fast as its vapour pressure in the model allows at 650 °C in RPBE. That rate is an upper bound, and the pressure can be several powers of ten off, so any etching, onset or end of growth there is unsure. Near or below the simulated amounts of C*, DFT's layers rebuild the face or react, so their saturation is unsure, and a real face may go on reacting.", "rev-vdW-DF2": 498.0, "r²SCAN+rVV10": 648.0, "optB88-vdW": 548.0}, {"member": "O2 and then CH3OH", "note": "None up to 923 K in RPBE. With shared crowding, none. The cycles already deposit from 423 K in r²SCAN+rVV10 (solid C), and only the favouring of that solid keeps this from counting. How much of it would form wasn't calculated. At 300 °C rev-vdW-DF2 favours solid C after Co(acac)3, by 0.76 eV an atom; and Co3O4 after O2, by 0.73 eV an atom; and C after CH3OH, by 0.45 eV an atom. The model keeps such atoms on top, for another dose to remove, so a real film may be less pure, or that solid. With no Hubbard U, rev-vdW-DF2 forms CoO from its elements with a static energy of -1.58 eV, 32% less in size than r²SCAN+rVV10's -2.33, so it may miss an oxide. As the precursor lands, a ligand already lets go of much of its hold on the metal, so its binding includes that, and its first barriers aren't those of the whole molecule. Whether a search finds such a form is partly chance, and can make similar precursors' binding differ by over 2 eV. The precursor's carbon has no sink in the model's main runs, so any that stays shuts the face, and limits the growth by assumption. A lack of deposition by the precursor alone, or a window's upper end, is therefore no sign that it's stable. In the other limit, if its carbon can also become graphite with no barrier, which may be too easy, the precursor alone first goes on depositing at 175 °C in rev-vdW-DF2. Only bare C atoms and chains become graphite, so any other fragments can jam the face, and delay that by over 100 K. CoO leaves as fast as its vapour pressure in the model allows at 650 °C in RPBE. That rate is an upper bound, and the pressure can be several powers of ten off, so any etching, onset or end of growth there is unsure. Near or below the simulated amounts of C*, DFT's layers rebuild the face or react, so their saturation is unsure, and a real face may go on reacting.", "rev-vdW-DF2": 473.0, "r²SCAN+rVV10": 448.0, "optB88-vdW": 448.0}, {"member": "O2 and then H2", "note": "None up to 923 K in RPBE. With shared crowding, 548 K. At 275 °C rev-vdW-DF2 favours solid C after Co(acac)3, by 0.77 eV an atom; and Co3O4 after O2, by 0.75 eV an atom. The model keeps such atoms on top, for another dose to remove, so a real film may be less pure, or that solid. With no Hubbard U, rev-vdW-DF2 forms CoO from its elements with a static energy of -1.58 eV, 32% less in size than r²SCAN+rVV10's -2.33, so it may miss an oxide. As the precursor lands, a ligand already lets go of much of its hold on the metal, so its binding includes that, and its first barriers aren't those of the whole molecule. Whether a search finds such a form is partly chance, and can make similar precursors' binding differ by over 2 eV. The precursor's carbon has no sink in the model's main runs, so any that stays shuts the face, and limits the growth by assumption. A lack of deposition by the precursor alone, or a window's upper end, is therefore no sign that it's stable. In the other limit, if its carbon can also become graphite with no barrier, which may be too easy, the precursor alone first goes on depositing at 175 °C in rev-vdW-DF2. Only bare C atoms and chains become graphite, so any other fragments can jam the face, and delay that by over 100 K. CoO leaves as fast as its vapour pressure in the model allows at 650 °C in RPBE. That rate is an upper bound, and the pressure can be several powers of ten off, so any etching, onset or end of growth there is unsure. Near or below the simulated amounts of C*, DFT's layers rebuild the face or react, so their saturation is unsure, and a real face may go on reacting.", "rev-vdW-DF2": 398.0, "r²SCAN+rVV10": 423.0, "optB88-vdW": 423.0}, {"member": "O2 and then NH3", "note": "None up to 923 K in RPBE. With shared crowding, 848 K. The cycles already deposit from 573 K in r²SCAN+rVV10 (solid Co3O4) and 523 K in optB88-vdW (solid Co3O4), and only the favouring of that solid keeps this from counting. How much of it would form wasn't calculated. At 325 °C rev-vdW-DF2 favours solid C after Co(acac)3, by 0.75 eV an atom; and Co3O4 after O2, by 0.71 eV an atom; and Co3O4 after NH3, by 0.49 eV an atom. The model keeps such atoms on top, for another dose to remove, so a real film may be less pure, or that solid. With no Hubbard U, rev-vdW-DF2 forms CoO from its elements with a static energy of -1.58 eV, 32% less in size than r²SCAN+rVV10's -2.33, so it may miss an oxide. As the precursor lands, a ligand already lets go of much of its hold on the metal, so its binding includes that, and its first barriers aren't those of the whole molecule. Whether a search finds such a form is partly chance, and can make similar precursors' binding differ by over 2 eV. The precursor's carbon has no sink in the model's main runs, so any that stays shuts the face, and limits the growth by assumption. A lack of deposition by the precursor alone, or a window's upper end, is therefore no sign that it's stable. In the other limit, if its carbon can also become graphite with no barrier, which may be too easy, the precursor alone first goes on depositing at 175 °C in rev-vdW-DF2. Only bare C atoms and chains become graphite, so any other fragments can jam the face, and delay that by over 100 K. CoO leaves as fast as its vapour pressure in the model allows at 650 °C in RPBE. That rate is an upper bound, and the pressure can be several powers of ten off, so any etching, onset or end of growth there is unsure. Near or below the simulated amounts of C*, DFT's layers rebuild the face or react, so their saturation is unsure, and a real face may go on reacting.", "rev-vdW-DF2": 498.0, "r²SCAN+rVV10": 648.0, "optB88-vdW": 548.0}, {"member": "O3", "note": "None up to 923 K in RPBE. With shared crowding, none. The cycles already deposit from 573 K in r²SCAN+rVV10 (solid Co3O4) and 523 K in optB88-vdW (solid Co3O4), and only the favouring of that solid keeps this from counting. How much of it would form wasn't calculated. At 325 °C rev-vdW-DF2 favours solid C after Co(acac)3, by 0.75 eV an atom; and Co3O4 after O3, by 0.82 eV an atom. The model keeps such atoms on top, for another dose to remove, so a real film may be less pure, or that solid. With O2 or O3 alone, all 12 checked published processes of Co, Cu, Ni and W gave oxides, which can't grow in these cycles, so the growth of metallic Co is probably false. With no Hubbard U, rev-vdW-DF2 forms CoO from its elements with a static energy of -1.58 eV, 32% less in size than r²SCAN+rVV10's -2.33, so it may miss an oxide. As the precursor lands, a ligand already lets go of much of its hold on the metal, so its binding includes that, and its first barriers aren't those of the whole molecule. Whether a search finds such a form is partly chance, and can make similar precursors' binding differ by over 2 eV. The precursor's carbon has no sink in the model's main runs, so any that stays shuts the face, and limits the growth by assumption. A lack of deposition by the precursor alone, or a window's upper end, is therefore no sign that it's stable. In the other limit, if its carbon can also become graphite with no barrier, which may be too easy, the precursor alone first goes on depositing at 175 °C in rev-vdW-DF2. Only bare C atoms and chains become graphite, so any other fragments can jam the face, and delay that by over 100 K. CoO leaves as fast as its vapour pressure in the model allows at 650 °C in RPBE. That rate is an upper bound, and the pressure can be several powers of ten off, so any etching, onset or end of growth there is unsure. Near or below the simulated amounts of C*, DFT's layers rebuild the face or react, so their saturation is unsure, and a real face may go on reacting.", "rev-vdW-DF2": 498.0, "r²SCAN+rVV10": 648.0, "optB88-vdW": 548.0}, {"member": "O3 and then H2", "note": "None up to 923 K in RPBE. With shared crowding, 548 K. At 275 °C rev-vdW-DF2 favours solid C after Co(acac)3, by 0.77 eV an atom; and Co3O4 after O3, by 0.85 eV an atom. The model keeps such atoms on top, for another dose to remove, so a real film may be less pure, or that solid. With no Hubbard U, rev-vdW-DF2 forms CoO from its elements with a static energy of -1.58 eV, 32% less in size than r²SCAN+rVV10's -2.33, so it may miss an oxide. As the precursor lands, a ligand already lets go of much of its hold on the metal, so its binding includes that, and its first barriers aren't those of the whole molecule. Whether a search finds such a form is partly chance, and can make similar precursors' binding differ by over 2 eV. The precursor's carbon has no sink in the model's main runs, so any that stays shuts the face, and limits the growth by assumption. A lack of deposition by the precursor alone, or a window's upper end, is therefore no sign that it's stable. In the other limit, if its carbon can also become graphite with no barrier, which may be too easy, the precursor alone first goes on depositing at 175 °C in rev-vdW-DF2. Only bare C atoms and chains become graphite, so any other fragments can jam the face, and delay that by over 100 K. CoO leaves as fast as its vapour pressure in the model allows at 650 °C in RPBE. That rate is an upper bound, and the pressure can be several powers of ten off, so any etching, onset or end of growth there is unsure. Near or below the simulated amounts of C*, DFT's layers rebuild the face or react, so their saturation is unsure, and a real face may go on reacting.", "rev-vdW-DF2": 398.0, "r²SCAN+rVV10": 423.0, "optB88-vdW": 423.0}, {"member": "Si2H6", "note": "None up to 923 K in rev-vdW-DF2, r²SCAN+rVV10, optB88-vdW and RPBE. With no Hubbard U, rev-vdW-DF2 forms CoO from its elements with a static energy of -1.58 eV, 32% less in size than r²SCAN+rVV10's -2.33, so it may miss an oxide. As the precursor lands, a ligand already lets go of much of its hold on the metal, so its binding includes that, and its first barriers aren't those of the whole molecule. Whether a search finds such a form is partly chance, and can make similar precursors' binding differ by over 2 eV. The precursor's carbon has no sink in the model's main runs, so any that stays shuts the face, and limits the growth by assumption. A lack of deposition by the precursor alone, or a window's upper end, is therefore no sign that it's stable. In the other limit, if its carbon can also become graphite with no barrier, which may be too easy, the precursor alone first goes on depositing at 175 °C in rev-vdW-DF2. Only bare C atoms and chains become graphite, so any other fragments can jam the face, and delay that by over 100 K. Near or below the simulated amounts of C*, DFT's layers rebuild the face or react, so their saturation is unsure, and a real face may go on reacting."}, {"member": "SiH(CH3)3", "note": "None up to 923 K in rev-vdW-DF2, r²SCAN+rVV10, optB88-vdW and RPBE. With no Hubbard U, rev-vdW-DF2 forms CoO from its elements with a static energy of -1.58 eV, 32% less in size than r²SCAN+rVV10's -2.33, so it may miss an oxide. As the precursor lands, a ligand already lets go of much of its hold on the metal, so its binding includes that, and its first barriers aren't those of the whole molecule. Whether a search finds such a form is partly chance, and can make similar precursors' binding differ by over 2 eV. The precursor's carbon has no sink in the model's main runs, so any that stays shuts the face, and limits the growth by assumption. A lack of deposition by the precursor alone, or a window's upper end, is therefore no sign that it's stable. In the other limit, if its carbon can also become graphite with no barrier, which may be too easy, the precursor alone first goes on depositing at 175 °C in rev-vdW-DF2. Only bare C atoms and chains become graphite, so any other fragments can jam the face, and delay that by over 100 K. Near or below the simulated amounts of C*, DFT's layers rebuild the face or react, so their saturation is unsure, and a real face may go on reacting."}, {"member": "SiH4", "note": "None up to 923 K in rev-vdW-DF2, r²SCAN+rVV10, optB88-vdW and RPBE. With no Hubbard U, rev-vdW-DF2 forms CoO from its elements with a static energy of -1.58 eV, 32% less in size than r²SCAN+rVV10's -2.33, so it may miss an oxide. As the precursor lands, a ligand already lets go of much of its hold on the metal, so its binding includes that, and its first barriers aren't those of the whole molecule. Whether a search finds such a form is partly chance, and can make similar precursors' binding differ by over 2 eV. The precursor's carbon has no sink in the model's main runs, so any that stays shuts the face, and limits the growth by assumption. A lack of deposition by the precursor alone, or a window's upper end, is therefore no sign that it's stable. In the other limit, if its carbon can also become graphite with no barrier, which may be too easy, the precursor alone first goes on depositing at 175 °C in rev-vdW-DF2. Only bare C atoms and chains become graphite, so any other fragments can jam the face, and delay that by over 100 K. Near or below the simulated amounts of C*, DFT's layers rebuild the face or react, so their saturation is unsure, and a real face may go on reacting."}, {"member": "Zn(C2H5)2", "note": "None up to 923 K in rev-vdW-DF2, r²SCAN+rVV10, optB88-vdW and RPBE. With no Hubbard U, rev-vdW-DF2 forms CoO from its elements with a static energy of -1.58 eV, 32% less in size than r²SCAN+rVV10's -2.33, so it may miss an oxide. As the precursor lands, a ligand already lets go of much of its hold on the metal, so its binding includes that, and its first barriers aren't those of the whole molecule. Whether a search finds such a form is partly chance, and can make similar precursors' binding differ by over 2 eV. The precursor's carbon has no sink in the model's main runs, so any that stays shuts the face, and limits the growth by assumption. A lack of deposition by the precursor alone, or a window's upper end, is therefore no sign that it's stable. In the other limit, if its carbon can also become graphite with no barrier, which may be too easy, the precursor alone first goes on depositing at 175 °C in rev-vdW-DF2. Only bare C atoms and chains become graphite, so any other fragments can jam the face, and delay that by over 100 K. Zn leaves as fast as its vapour pressure in the model allows at 50 to 200 °C in rev-vdW-DF2; 200 to 650 °C in r²SCAN+rVV10; 50 to 175 °C in optB88-vdW. That rate is an upper bound, and the pressure can be several powers of ten off, so any etching, onset or end of growth there is unsure. Near or below the simulated amounts of C*, DFT's layers rebuild the face or react, so their saturation is unsure, and a real face may go on reacting."}, {"member": "chd", "note": "None up to 923 K in rev-vdW-DF2, r²SCAN+rVV10, optB88-vdW and RPBE. The cycles already deposit from 498 K in r²SCAN+rVV10 (solid C) and 473 K in optB88-vdW (solid C), and only the favouring of that solid keeps this from counting. How much of it would form wasn't calculated. With no Hubbard U, rev-vdW-DF2 forms CoO from its elements with a static energy of -1.58 eV, 32% less in size than r²SCAN+rVV10's -2.33, so it may miss an oxide. As the precursor lands, a ligand already lets go of much of its hold on the metal, so its binding includes that, and its first barriers aren't those of the whole molecule. Whether a search finds such a form is partly chance, and can make similar precursors' binding differ by over 2 eV. The precursor's carbon has no sink in the model's main runs, so any that stays shuts the face, and limits the growth by assumption. A lack of deposition by the precursor alone, or a window's upper end, is therefore no sign that it's stable. In the other limit, if its carbon can also become graphite with no barrier, which may be too easy, the precursor alone first goes on depositing at 175 °C in rev-vdW-DF2. Only bare C atoms and chains become graphite, so any other fragments can jam the face, and delay that by over 100 K. At 275 °C in r²SCAN+rVV10 the cycles don't settle, but swing, and their mean is given. Such swings need the model's uniform layer, and may not be real. Near or below the simulated amounts of C*, DFT's layers rebuild the face or react, so their saturation is unsure, and a real face may go on reacting."}], "agreement": {"margin": 25.0, "all methods": {"on_each_member's_sign": {"agree": 15, "disagree": 0}, "on_each_pair's_order": {"agree": 42, "disagree": 10, "too_close_to_tell": 53}}, "optB88-vdW against rev-vdW-DF2": {"on_each_member's_sign": {"agree": 15, "disagree": 0}, "on_each_pair's_order": {"agree": 46, "disagree": 0, "too_close_to_tell": 59}, "mean_difference": -3.33, "mean_absolute_difference_as_percent_of_the_mean_size": 5.7, "mean_absolute_difference_in_changes_between_members_as_percent_of_their_mean_size": 55.4}, "r²SCAN+rVV10 against rev-vdW-DF2": {"on_each_member's_sign": {"agree": 14, "disagree": 0}, "on_each_pair's_order": {"agree": 45, "disagree": 10, "too_close_to_tell": 36}, "mean_difference": 58.9, "mean_absolute_difference_as_percent_of_the_mean_size": 12.0, "mean_absolute_difference_in_changes_between_members_as_percent_of_their_mean_size": 82.1}}}, {"quantity": "the width of the film's window of self-limited growth up to 400 °C, in K (25 for each temperature in it)", "methods_and_checks": ["Our own mean-field simulations of thermal ALD on one face of the film, every 25 °C from 50 to 650 °C, with rate constants from plane-wave DFT: rev-vdW-DF2's structures and vibrations, and each functional's single points. Doses are 10 Pa of the precursor for 2 s and 100 Pa of each co-reactant for 10 s. optB88-vdW is close kin to rev-vdW-DF2, and RPBE has no dispersion, which can give a molecule a false barrier to landing. The model has only the film's own surface and buries free carbon only where a quantity says so, so it can miss the decomposition that ends a real window. It assumes that by-products never return, so that an uphill cycle can run, that a dose of Si or B limits itself, and that just one layer of a compound film can react in a cycle, and mixes freely. It also assumes that H and a co-reactant's own species don't crowd the precursor's, though in DFT's layers they do. Many windows rest on that, so a note gives rev-vdW-DF2's value with shared crowding where it differs. Each cycle has its own list of steps, whose choice can change a carbon-bearing precursor's growth hundreds of times, and decide whether there is any. A full layer can jam, since a step's products need their whole size in it, which can give a false lack of growth. Growth can be very sensitive to those sizes: making one residue 7% smaller cut one cycle's a hundredfold, and giving fragments that differ only in H their own sizes, in place of one, moved some onsets by over 200 K, in several functionals alike. Growth counts as the film's where it's near its composition, the precursor doesn't go on depositing with its residues, and no one foreign solid stays favoured, with over one atom a nm² of its foreign elements on the face, through all the doses (in unlimited growth, the precursor's) of the last cycle, or of most of the last ones where they swing. One usually is after some dose, so a real film may be impure. Growth doesn't count as self-limited where a longer dose of the precursor, or of a co-reactant with Al or Zn, was found to raise the deposit steeply, to several layers. All four functionals put every checked deposition from a halide, a carbonyl or RuO4 too far uphill, by about half of its enthalpy's mean size, so a lack of growth, or etching, may be false even where they agree. This model missed our pass mark against published processes (70% of each outcome right, and temperatures within 50 K, better than guessing their median and 75% in order). So did an earlier version, whose cases guided its changes. It ran at its own doses, on flat faces, and is fitted to no case, but wasn't built blind to any. Growth counted, self-limited or not, at any temperature that the paper tried, unless one foreign solid stayed favoured. The figures are rev-vdW-DF2's. Its new cases are too few for a pass. Of 6 processes that grew the metal, it grew it in 3, but all of those are just old cases with one more dose. In 6 that grew an oxide or a nitride, it grew no metal, but nothing else either. For 7 precursors, its temperatures of decomposition were a mean 219 K from the published ones (42% of the absolute temperature; +162 K with its sign), or 120 K (23%; +40 K) if their carbon can become graphite, against 85 K for guessing their median. Many of the published ones are only upper bounds, and one is disputed. On the old cases, which are no test of the changes, it grew the metal in 19 of the 24 that did (RPBE in 4, and rev-vdW-DF2 in 2 if every adsorbate crowds every other), and wrongly in 3 of the 11 that didn't. It was off by 78 K (16%; +58 K) in 18 lowest reported temperatures of growth, against 47 K for guessing, and by 267 K (50%; +255 K) in 8 of decomposition, or 126 K (24%; +37 K) with graphite, against 86 K. Temperatures outside 50 to 650 °C count as those ends, and without graphite 9 of the 15 precursors didn't decompose below 650 °C. Most of the processes that grew the metal burn the ligands of Ru, Rh or Ir, and none confirms the model's growth from a chloride, or of a silicide or an aluminide. The model also missed our pass mark on published processes for Co, Cu, Ni, Pt, W and four nitrides, with no silicide or aluminide among them. They were listed beforehand, but the model was then changed after runs on closely related cycles, and a few weren't calculated. In rev-vdW-DF2 it grew the metal in 13 of 15 that did (7 if every adsorbate crowds every other, and 4 in RPBE), though two of those were only a Cu precursor's own decomposition. The count stayed at 13 until more of nitrogen's steps were added, which made it 14, but that came after these results had been seen, so the gain is no test. It grew the metal in just 2 of 12 more that had been set aside as poorer tests. It grew a conducting nitride in 2 of 10 that did, and only from 450 °C. Of 28 that gave an oxide, another nitride or nothing, it wrongly grew the conductor in 11 (4 with that crowding), and nothing in 14. With O₂ or O₃ as the only co-reactant, all 12 processes of Co, Cu, Ni and W really gave oxides, but it gave the metal in 7. It was off by a mean 122 K (23% of the absolute temperature; +89 K with its sign) in 11 lowest reported temperatures of growth, most of all on the nitrides, against 79 K for guessing their median. In 11 temperatures of decomposition, many only bounds and none on Cu or Ni, it was off by 264 K (51%; +264 K), or 135 K (26%; +84 K) with graphite, against 66 K. Those figures count as 650 °C the 2 that didn't grow below that, and the 7 that didn't decompose (1 with graphite)."], "members": [{"member": "(CH3)2NNH2", "note": "With no Hubbard U, rev-vdW-DF2 forms CoO from its elements with a static energy of -1.58 eV, 32% less in size than r²SCAN+rVV10's -2.33, so it may miss an oxide. As the precursor lands, a ligand already lets go of much of its hold on the metal, so its binding includes that, and its first barriers aren't those of the whole molecule. Whether a search finds such a form is partly chance, and can make similar precursors' binding differ by over 2 eV. The precursor's carbon has no sink in the model's main runs, so any that stays shuts the face, and limits the growth by assumption. A lack of deposition by the precursor alone, or a window's upper end, is therefore no sign that it's stable. In the other limit, if its carbon can also become graphite with no barrier, which may be too easy, the precursor alone first goes on depositing at 175 °C in rev-vdW-DF2. Only bare C atoms and chains become graphite, so any other fragments can jam the face, and delay that by over 100 K. Near or below the simulated amounts of C*, DFT's layers rebuild the face or react, so their saturation is unsure, and a real face may go on reacting.", "rev-vdW-DF2": 0.0, "r²SCAN+rVV10": 0.0, "optB88-vdW": 0.0, "RPBE": 0.0}, {"member": "(CH3)3CNH2", "note": "With no Hubbard U, rev-vdW-DF2 forms CoO from its elements with a static energy of -1.58 eV, 32% less in size than r²SCAN+rVV10's -2.33, so it may miss an oxide. As the precursor lands, a ligand already lets go of much of its hold on the metal, so its binding includes that, and its first barriers aren't those of the whole molecule. Whether a search finds such a form is partly chance, and can make similar precursors' binding differ by over 2 eV. The precursor's carbon has no sink in the model's main runs, so any that stays shuts the face, and limits the growth by assumption. A lack of deposition by the precursor alone, or a window's upper end, is therefore no sign that it's stable. In the other limit, if its carbon can also become graphite with no barrier, which may be too easy, the precursor alone first goes on depositing at 175 °C in rev-vdW-DF2. Only bare C atoms and chains become graphite, so any other fragments can jam the face, and delay that by over 100 K. Near or below the simulated amounts of C*, DFT's layers rebuild the face or react, so their saturation is unsure, and a real face may go on reacting.", "rev-vdW-DF2": 0.0, "r²SCAN+rVV10": 0.0, "optB88-vdW": 0.0, "RPBE": 0.0}, {"member": "Al(CH3)3", "note": "With no Hubbard U, rev-vdW-DF2 forms CoO from its elements with a static energy of -1.58 eV, 32% less in size than r²SCAN+rVV10's -2.33, so it may miss an oxide. As the precursor lands, a ligand already lets go of much of its hold on the metal, so its binding includes that, and its first barriers aren't those of the whole molecule. Whether a search finds such a form is partly chance, and can make similar precursors' binding differ by over 2 eV. The precursor's carbon has no sink in the model's main runs, so any that stays shuts the face, and limits the growth by assumption. A lack of deposition by the precursor alone, or a window's upper end, is therefore no sign that it's stable. In the other limit, if its carbon can also become graphite with no barrier, which may be too easy, the precursor alone first goes on depositing at 175 °C in rev-vdW-DF2. Only bare C atoms and chains become graphite, so any other fragments can jam the face, and delay that by over 100 K. Near or below the simulated amounts of C*, DFT's layers rebuild the face or react, so their saturation is unsure, and a real face may go on reacting.", "rev-vdW-DF2": 0.0, "r²SCAN+rVV10": 0.0, "optB88-vdW": 0.0, "RPBE": 0.0}, {"member": "AlH3(N(CH3)3)", "note": "With no Hubbard U, rev-vdW-DF2 forms CoO from its elements with a static energy of -1.58 eV, 32% less in size than r²SCAN+rVV10's -2.33, so it may miss an oxide. As the precursor lands, a ligand already lets go of much of its hold on the metal, so its binding includes that, and its first barriers aren't those of the whole molecule. Whether a search finds such a form is partly chance, and can make similar precursors' binding differ by over 2 eV. The precursor's carbon has no sink in the model's main runs, so any that stays shuts the face, and limits the growth by assumption. A lack of deposition by the precursor alone, or a window's upper end, is therefore no sign that it's stable. In the other limit, if its carbon can also become graphite with no barrier, which may be too easy, the precursor alone first goes on depositing at 175 °C in rev-vdW-DF2. Only bare C atoms and chains become graphite, so any other fragments can jam the face, and delay that by over 100 K. Near or below the simulated amounts of C*, DFT's layers rebuild the face or react, so their saturation is unsure, and a real face may go on reacting.", "rev-vdW-DF2": 0.0, "r²SCAN+rVV10": 0.0, "optB88-vdW": 0.0, "RPBE": 0.0}, {"member": "B2H6", "note": "With no Hubbard U, rev-vdW-DF2 forms CoO from its elements with a static energy of -1.58 eV, 32% less in size than r²SCAN+rVV10's -2.33, so it may miss an oxide. As the precursor lands, a ligand already lets go of much of its hold on the metal, so its binding includes that, and its first barriers aren't those of the whole molecule. Whether a search finds such a form is partly chance, and can make similar precursors' binding differ by over 2 eV. The precursor's carbon has no sink in the model's main runs, so any that stays shuts the face, and limits the growth by assumption. A lack of deposition by the precursor alone, or a window's upper end, is therefore no sign that it's stable. In the other limit, if its carbon can also become graphite with no barrier, which may be too easy, the precursor alone first goes on depositing at 175 °C in rev-vdW-DF2. Only bare C atoms and chains become graphite, so any other fragments can jam the face, and delay that by over 100 K. Near or below the simulated amounts of B* and C*, DFT's layers rebuild the face or react, so their saturation is unsure, and a real face may go on reacting.", "rev-vdW-DF2": 0.0, "r²SCAN+rVV10": 0.0, "optB88-vdW": 0.0, "RPBE": 0.0}, {"member": "CH3CH(CH3)OH", "note": "With no Hubbard U, rev-vdW-DF2 forms CoO from its elements with a static energy of -1.58 eV, 32% less in size than r²SCAN+rVV10's -2.33, so it may miss an oxide. As the precursor lands, a ligand already lets go of much of its hold on the metal, so its binding includes that, and its first barriers aren't those of the whole molecule. Whether a search finds such a form is partly chance, and can make similar precursors' binding differ by over 2 eV. The precursor's carbon has no sink in the model's main runs, so any that stays shuts the face, and limits the growth by assumption. A lack of deposition by the precursor alone, or a window's upper end, is therefore no sign that it's stable. In the other limit, if its carbon can also become graphite with no barrier, which may be too easy, the precursor alone first goes on depositing at 175 °C in rev-vdW-DF2. Only bare C atoms and chains become graphite, so any other fragments can jam the face, and delay that by over 100 K. Near or below the simulated amounts of C*, DFT's layers rebuild the face or react, so their saturation is unsure, and a real face may go on reacting.", "rev-vdW-DF2": 0.0, "r²SCAN+rVV10": 0.0, "optB88-vdW": 0.0, "RPBE": 0.0}, {"member": "CH3CH2I and then H2", "note": "With shared crowding, 25 K. The precursor's own deposition leaves 0 K of rev-vdW-DF2's window if its carbon can also become graphite with no barrier. At 350 °C rev-vdW-DF2 favours solid C after Co(acac)3, by 0.74 eV an atom; and C after CH3CH2I, by 1.00 eV an atom. The model keeps such atoms on top, for another dose to remove, so a real film may be less pure, or that solid. With no Hubbard U, rev-vdW-DF2 forms CoO from its elements with a static energy of -1.58 eV, 32% less in size than r²SCAN+rVV10's -2.33, so it may miss an oxide. As the precursor lands, a ligand already lets go of much of its hold on the metal, so its binding includes that, and its first barriers aren't those of the whole molecule. Whether a search finds such a form is partly chance, and can make similar precursors' binding differ by over 2 eV. The precursor's carbon has no sink in the model's main runs, so any that stays shuts the face, and limits the growth by assumption. A lack of deposition by the precursor alone, or a window's upper end, is therefore no sign that it's stable. In the other limit, if its carbon can also become graphite with no barrier, which may be too easy, the precursor alone first goes on depositing at 175 °C in rev-vdW-DF2. Only bare C atoms and chains become graphite, so any other fragments can jam the face, and delay that by over 100 K. Up to 400 °C the film is etched as CoI2 in only some functionals (350 to 400 °C in RPBE), so that may be their error. Near or below the simulated amounts of C*, DFT's layers rebuild the face or react, so their saturation is unsure, and a real face may go on reacting.", "rev-vdW-DF2": 125.0, "r²SCAN+rVV10": 50.0, "optB88-vdW": 175.0, "RPBE": 0.0}, {"member": "CH3CH2OH", "note": "With no Hubbard U, rev-vdW-DF2 forms CoO from its elements with a static energy of -1.58 eV, 32% less in size than r²SCAN+rVV10's -2.33, so it may miss an oxide. As the precursor lands, a ligand already lets go of much of its hold on the metal, so its binding includes that, and its first barriers aren't those of the whole molecule. Whether a search finds such a form is partly chance, and can make similar precursors' binding differ by over 2 eV. The precursor's carbon has no sink in the model's main runs, so any that stays shuts the face, and limits the growth by assumption. A lack of deposition by the precursor alone, or a window's upper end, is therefore no sign that it's stable. In the other limit, if its carbon can also become graphite with no barrier, which may be too easy, the precursor alone first goes on depositing at 175 °C in rev-vdW-DF2. Only bare C atoms and chains become graphite, so any other fragments can jam the face, and delay that by over 100 K. Near or below the simulated amounts of C*, DFT's layers rebuild the face or react, so their saturation is unsure, and a real face may go on reacting.", "rev-vdW-DF2": 0.0, "r²SCAN+rVV10": 0.0, "optB88-vdW": 0.0, "RPBE": 0.0}, {"member": "CH3OH", "note": "With no Hubbard U, rev-vdW-DF2 forms CoO from its elements with a static energy of -1.58 eV, 32% less in size than r²SCAN+rVV10's -2.33, so it may miss an oxide. As the precursor lands, a ligand already lets go of much of its hold on the metal, so its binding includes that, and its first barriers aren't those of the whole molecule. Whether a search finds such a form is partly chance, and can make similar precursors' binding differ by over 2 eV. The precursor's carbon has no sink in the model's main runs, so any that stays shuts the face, and limits the growth by assumption. A lack of deposition by the precursor alone, or a window's upper end, is therefore no sign that it's stable. In the other limit, if its carbon can also become graphite with no barrier, which may be too easy, the precursor alone first goes on depositing at 175 °C in rev-vdW-DF2. Only bare C atoms and chains become graphite, so any other fragments can jam the face, and delay that by over 100 K. Near or below the simulated amounts of C*, DFT's layers rebuild the face or react, so their saturation is unsure, and a real face may go on reacting.", "rev-vdW-DF2": 0.0, "r²SCAN+rVV10": 0.0, "optB88-vdW": 0.0, "RPBE": 0.0}, {"member": "H2", "note": "With shared crowding, 200 K. The precursor's own deposition leaves 0 K of rev-vdW-DF2's window if its carbon can also become graphite with no barrier. At 350 °C rev-vdW-DF2 favours solid C after Co(acac)3, by 0.74 eV an atom. The model keeps such atoms on top, for another dose to remove, so a real film may be less pure, or that solid. With no Hubbard U, rev-vdW-DF2 forms CoO from its elements with a static energy of -1.58 eV, 32% less in size than r²SCAN+rVV10's -2.33, so it may miss an oxide. As the precursor lands, a ligand already lets go of much of its hold on the metal, so its binding includes that, and its first barriers aren't those of the whole molecule. Whether a search finds such a form is partly chance, and can make similar precursors' binding differ by over 2 eV. The precursor's carbon has no sink in the model's main runs, so any that stays shuts the face, and limits the growth by assumption. A lack of deposition by the precursor alone, or a window's upper end, is therefore no sign that it's stable. In the other limit, if its carbon can also become graphite with no barrier, which may be too easy, the precursor alone first goes on depositing at 175 °C in rev-vdW-DF2. Only bare C atoms and chains become graphite, so any other fragments can jam the face, and delay that by over 100 K. At 250 °C in r²SCAN+rVV10 the cycles don't settle, but swing, and their mean is given. Such swings need the model's uniform layer, and may not be real. Near or below the simulated amounts of C*, DFT's layers rebuild the face or react, so their saturation is unsure, and a real face may go on reacting.", "rev-vdW-DF2": 125.0, "r²SCAN+rVV10": 100.0, "optB88-vdW": 175.0, "RPBE": 0.0}, {"member": "H2O", "note": "With shared crowding, 0 K. The precursor's own deposition leaves 0 K of rev-vdW-DF2's window if its carbon can also become graphite with no barrier. At 325 °C rev-vdW-DF2 favours solid C after Co(acac)3, by 0.75 eV an atom; and Co3O4 after H2O, by 0.27 eV an atom. The model keeps such atoms on top, for another dose to remove, so a real film may be less pure, or that solid. With no Hubbard U, rev-vdW-DF2 forms CoO from its elements with a static energy of -1.58 eV, 32% less in size than r²SCAN+rVV10's -2.33, so it may miss an oxide. As the precursor lands, a ligand already lets go of much of its hold on the metal, so its binding includes that, and its first barriers aren't those of the whole molecule. Whether a search finds such a form is partly chance, and can make similar precursors' binding differ by over 2 eV. The precursor's carbon has no sink in the model's main runs, so any that stays shuts the face, and limits the growth by assumption. A lack of deposition by the precursor alone, or a window's upper end, is therefore no sign that it's stable. In the other limit, if its carbon can also become graphite with no barrier, which may be too easy, the precursor alone first goes on depositing at 175 °C in rev-vdW-DF2. Only bare C atoms and chains become graphite, so any other fragments can jam the face, and delay that by over 100 K. Near or below the simulated amounts of C*, DFT's layers rebuild the face or react, so their saturation is unsure, and a real face may go on reacting.", "rev-vdW-DF2": 175.0, "r²SCAN+rVV10": 100.0, "optB88-vdW": 175.0, "RPBE": 0.0}, {"member": "H2O2", "note": "With shared crowding, 0 K. The precursor's own deposition leaves 0 K of rev-vdW-DF2's window if its carbon can also become graphite with no barrier. At 325 °C rev-vdW-DF2 favours solid C after Co(acac)3, by 0.75 eV an atom; and Co3O4 after H2O2, by 0.18 eV an atom. The model keeps such atoms on top, for another dose to remove, so a real film may be less pure, or that solid. With no Hubbard U, rev-vdW-DF2 forms CoO from its elements with a static energy of -1.58 eV, 32% less in size than r²SCAN+rVV10's -2.33, so it may miss an oxide. As the precursor lands, a ligand already lets go of much of its hold on the metal, so its binding includes that, and its first barriers aren't those of the whole molecule. Whether a search finds such a form is partly chance, and can make similar precursors' binding differ by over 2 eV. The precursor's carbon has no sink in the model's main runs, so any that stays shuts the face, and limits the growth by assumption. A lack of deposition by the precursor alone, or a window's upper end, is therefore no sign that it's stable. In the other limit, if its carbon can also become graphite with no barrier, which may be too easy, the precursor alone first goes on depositing at 175 °C in rev-vdW-DF2. Only bare C atoms and chains become graphite, so any other fragments can jam the face, and delay that by over 100 K. Near or below the simulated amounts of C*, DFT's layers rebuild the face or react, so their saturation is unsure, and a real face may go on reacting.", "rev-vdW-DF2": 175.0, "r²SCAN+rVV10": 150.0, "optB88-vdW": 175.0, "RPBE": 0.0}, {"member": "HCHO", "note": "With no Hubbard U, rev-vdW-DF2 forms CoO from its elements with a static energy of -1.58 eV, 32% less in size than r²SCAN+rVV10's -2.33, so it may miss an oxide. As the precursor lands, a ligand already lets go of much of its hold on the metal, so its binding includes that, and its first barriers aren't those of the whole molecule. Whether a search finds such a form is partly chance, and can make similar precursors' binding differ by over 2 eV. The precursor's carbon has no sink in the model's main runs, so any that stays shuts the face, and limits the growth by assumption. A lack of deposition by the precursor alone, or a window's upper end, is therefore no sign that it's stable. In the other limit, if its carbon can also become graphite with no barrier, which may be too easy, the precursor alone first goes on depositing at 175 °C in rev-vdW-DF2. Only bare C atoms and chains become graphite, so any other fragments can jam the face, and delay that by over 100 K. Near or below the simulated amounts of C*, DFT's layers rebuild the face or react, so their saturation is unsure, and a real face may go on reacting.", "rev-vdW-DF2": 0.0, "r²SCAN+rVV10": 0.0, "optB88-vdW": 0.0, "RPBE": 0.0}, {"member": "HCOOH", "note": "With shared crowding, 0 K. The precursor's own deposition leaves 0 K of rev-vdW-DF2's window if its carbon can also become graphite with no barrier. At 375 °C rev-vdW-DF2 favours solid C after Co(acac)3, by 0.74 eV an atom. The model keeps such atoms on top, for another dose to remove, so a real film may be less pure, or that solid. With no Hubbard U, rev-vdW-DF2 forms CoO from its elements with a static energy of -1.58 eV, 32% less in size than r²SCAN+rVV10's -2.33, so it may miss an oxide. As the precursor lands, a ligand already lets go of much of its hold on the metal, so its binding includes that, and its first barriers aren't those of the whole molecule. Whether a search finds such a form is partly chance, and can make similar precursors' binding differ by over 2 eV. The precursor's carbon has no sink in the model's main runs, so any that stays shuts the face, and limits the growth by assumption. A lack of deposition by the precursor alone, or a window's upper end, is therefore no sign that it's stable. In the other limit, if its carbon can also become graphite with no barrier, which may be too easy, the precursor alone first goes on depositing at 175 °C in rev-vdW-DF2. Only bare C atoms and chains become graphite, so any other fragments can jam the face, and delay that by over 100 K. At 275 to 325 °C in r²SCAN+rVV10 the cycles don't settle, but swing, and their mean is given. Such swings need the model's uniform layer, and may not be real. Near or below the simulated amounts of C*, DFT's layers rebuild the face or react, so their saturation is unsure, and a real face may go on reacting.", "rev-vdW-DF2": 100.0, "r²SCAN+rVV10": 0.0, "optB88-vdW": 125.0, "RPBE": 0.0}, {"member": "HI and then H2", "note": "With shared crowding, 0 K. The precursor's own deposition leaves 0 K of rev-vdW-DF2's window if its carbon can also become graphite with no barrier. At 350 °C rev-vdW-DF2 favours solid C after Co(acac)3, by 0.74 eV an atom; and C after HI, by 0.73 eV an atom. The model keeps such atoms on top, for another dose to remove, so a real film may be less pure, or that solid. With no Hubbard U, rev-vdW-DF2 forms CoO from its elements with a static energy of -1.58 eV, 32% less in size than r²SCAN+rVV10's -2.33, so it may miss an oxide. As the precursor lands, a ligand already lets go of much of its hold on the metal, so its binding includes that, and its first barriers aren't those of the whole molecule. Whether a search finds such a form is partly chance, and can make similar precursors' binding differ by over 2 eV. The precursor's carbon has no sink in the model's main runs, so any that stays shuts the face, and limits the growth by assumption. A lack of deposition by the precursor alone, or a window's upper end, is therefore no sign that it's stable. In the other limit, if its carbon can also become graphite with no barrier, which may be too easy, the precursor alone first goes on depositing at 175 °C in rev-vdW-DF2. Only bare C atoms and chains become graphite, so any other fragments can jam the face, and delay that by over 100 K. At 250 °C in r²SCAN+rVV10 the cycles don't settle, but swing, and their mean is given. Such swings need the model's uniform layer, and may not be real. Up to 400 °C the film is etched as CoI2 in only some functionals (350 to 400 °C in r²SCAN+rVV10; 250 to 400 °C in RPBE), so that may be their error. Near or below the simulated amounts of C*, DFT's layers rebuild the face or react, so their saturation is unsure, and a real face may go on reacting.", "rev-vdW-DF2": 125.0, "r²SCAN+rVV10": 0.0, "optB88-vdW": 175.0, "RPBE": 0.0}, {"member": "N2O", "note": "With shared crowding, 0 K. The precursor's own deposition leaves 0 K of rev-vdW-DF2's window if its carbon can also become graphite with no barrier. At 350 °C rev-vdW-DF2 favours solid C after Co(acac)3, by 0.75 eV an atom; and Co3O4 after N2O, by 0.19 eV an atom. The model keeps such atoms on top, for another dose to remove, so a real film may be less pure, or that solid. With no Hubbard U, rev-vdW-DF2 forms CoO from its elements with a static energy of -1.58 eV, 32% less in size than r²SCAN+rVV10's -2.33, so it may miss an oxide. As the precursor lands, a ligand already lets go of much of its hold on the metal, so its binding includes that, and its first barriers aren't those of the whole molecule. Whether a search finds such a form is partly chance, and can make similar precursors' binding differ by over 2 eV. The precursor's carbon has no sink in the model's main runs, so any that stays shuts the face, and limits the growth by assumption. A lack of deposition by the precursor alone, or a window's upper end, is therefore no sign that it's stable. In the other limit, if its carbon can also become graphite with no barrier, which may be too easy, the precursor alone first goes on depositing at 175 °C in rev-vdW-DF2. Only bare C atoms and chains become graphite, so any other fragments can jam the face, and delay that by over 100 K. Near or below the simulated amounts of C*, DFT's layers rebuild the face or react, so their saturation is unsure, and a real face may go on reacting.", "rev-vdW-DF2": 150.0, "r²SCAN+rVV10": 150.0, "optB88-vdW": 150.0, "RPBE": 0.0}, {"member": "NH3", "note": "With shared crowding, 75 K. The precursor's own deposition leaves 0 K of rev-vdW-DF2's window if its carbon can also become graphite with no barrier. At 375 °C rev-vdW-DF2 favours solid C after Co(acac)3, by 0.74 eV an atom. The model keeps such atoms on top, for another dose to remove, so a real film may be less pure, or that solid. With no Hubbard U, rev-vdW-DF2 forms CoO from its elements with a static energy of -1.58 eV, 32% less in size than r²SCAN+rVV10's -2.33, so it may miss an oxide. As the precursor lands, a ligand already lets go of much of its hold on the metal, so its binding includes that, and its first barriers aren't those of the whole molecule. Whether a search finds such a form is partly chance, and can make similar precursors' binding differ by over 2 eV. The precursor's carbon has no sink in the model's main runs, so any that stays shuts the face, and limits the growth by assumption. A lack of deposition by the precursor alone, or a window's upper end, is therefore no sign that it's stable. In the other limit, if its carbon can also become graphite with no barrier, which may be too easy, the precursor alone first goes on depositing at 175 °C in rev-vdW-DF2. Only bare C atoms and chains become graphite, so any other fragments can jam the face, and delay that by over 100 K. At 325 °C in r²SCAN+rVV10 the cycles don't settle, but swing, and their mean is given. Such swings need the model's uniform layer, and may not be real. Near or below the simulated amounts of C*, DFT's layers rebuild the face or react, so their saturation is unsure, and a real face may go on reacting.", "rev-vdW-DF2": 25.0, "r²SCAN+rVV10": 25.0, "optB88-vdW": 50.0, "RPBE": 0.0}, {"member": "NH3 and then H2", "note": "With shared crowding, 100 K. The precursor's own deposition leaves 0 K of rev-vdW-DF2's window if its carbon can also become graphite with no barrier. At 350 °C rev-vdW-DF2 favours solid C after Co(acac)3, by 0.74 eV an atom; and C after NH3, by 0.40 eV an atom. The model keeps such atoms on top, for another dose to remove, so a real film may be less pure, or that solid. With no Hubbard U, rev-vdW-DF2 forms CoO from its elements with a static energy of -1.58 eV, 32% less in size than r²SCAN+rVV10's -2.33, so it may miss an oxide. As the precursor lands, a ligand already lets go of much of its hold on the metal, so its binding includes that, and its first barriers aren't those of the whole molecule. Whether a search finds such a form is partly chance, and can make similar precursors' binding differ by over 2 eV. The precursor's carbon has no sink in the model's main runs, so any that stays shuts the face, and limits the growth by assumption. A lack of deposition by the precursor alone, or a window's upper end, is therefore no sign that it's stable. In the other limit, if its carbon can also become graphite with no barrier, which may be too easy, the precursor alone first goes on depositing at 175 °C in rev-vdW-DF2. Only bare C atoms and chains become graphite, so any other fragments can jam the face, and delay that by over 100 K. Near or below the simulated amounts of C*, DFT's layers rebuild the face or react, so their saturation is unsure, and a real face may go on reacting.", "rev-vdW-DF2": 125.0, "r²SCAN+rVV10": 100.0, "optB88-vdW": 175.0, "RPBE": 0.0}, {"member": "O2", "note": "With shared crowding, 0 K. The precursor's own deposition leaves 0 K of rev-vdW-DF2's window if its carbon can also become graphite with no barrier. At 325 °C rev-vdW-DF2 favours solid C after Co(acac)3, by 0.75 eV an atom; and Co3O4 after O2, by 0.71 eV an atom. The model keeps such atoms on top, for another dose to remove, so a real film may be less pure, or that solid. With O2 or O3 alone, all 12 checked published processes of Co, Cu, Ni and W gave oxides, which can't grow in these cycles, so the growth of metallic Co is probably false. With no Hubbard U, rev-vdW-DF2 forms CoO from its elements with a static energy of -1.58 eV, 32% less in size than r²SCAN+rVV10's -2.33, so it may miss an oxide. As the precursor lands, a ligand already lets go of much of its hold on the metal, so its binding includes that, and its first barriers aren't those of the whole molecule. Whether a search finds such a form is partly chance, and can make similar precursors' binding differ by over 2 eV. The precursor's carbon has no sink in the model's main runs, so any that stays shuts the face, and limits the growth by assumption. A lack of deposition by the precursor alone, or a window's upper end, is therefore no sign that it's stable. In the other limit, if its carbon can also become graphite with no barrier, which may be too easy, the precursor alone first goes on depositing at 175 °C in rev-vdW-DF2. Only bare C atoms and chains become graphite, so any other fragments can jam the face, and delay that by over 100 K. CoO leaves as fast as its vapour pressure in the model allows at 650 °C in RPBE. That rate is an upper bound, and the pressure can be several powers of ten off, so any etching, onset or end of growth there is unsure. Near or below the simulated amounts of C*, DFT's layers rebuild the face or react, so their saturation is unsure, and a real face may go on reacting.", "rev-vdW-DF2": 200.0, "r²SCAN+rVV10": 50.0, "optB88-vdW": 150.0, "RPBE": 0.0}, {"member": "O2 and then CH3OH", "note": "With shared crowding, 0 K. The precursor's own deposition leaves 0 K of rev-vdW-DF2's window if its carbon can also become graphite with no barrier. At 300 °C rev-vdW-DF2 favours solid C after Co(acac)3, by 0.76 eV an atom; and Co3O4 after O2, by 0.73 eV an atom; and C after CH3OH, by 0.45 eV an atom. The model keeps such atoms on top, for another dose to remove, so a real film may be less pure, or that solid. With no Hubbard U, rev-vdW-DF2 forms CoO from its elements with a static energy of -1.58 eV, 32% less in size than r²SCAN+rVV10's -2.33, so it may miss an oxide. As the precursor lands, a ligand already lets go of much of its hold on the metal, so its binding includes that, and its first barriers aren't those of the whole molecule. Whether a search finds such a form is partly chance, and can make similar precursors' binding differ by over 2 eV. The precursor's carbon has no sink in the model's main runs, so any that stays shuts the face, and limits the growth by assumption. A lack of deposition by the precursor alone, or a window's upper end, is therefore no sign that it's stable. In the other limit, if its carbon can also become graphite with no barrier, which may be too easy, the precursor alone first goes on depositing at 175 °C in rev-vdW-DF2. Only bare C atoms and chains become graphite, so any other fragments can jam the face, and delay that by over 100 K. CoO leaves as fast as its vapour pressure in the model allows at 650 °C in RPBE. That rate is an upper bound, and the pressure can be several powers of ten off, so any etching, onset or end of growth there is unsure. Near or below the simulated amounts of C*, DFT's layers rebuild the face or react, so their saturation is unsure, and a real face may go on reacting.", "rev-vdW-DF2": 225.0, "r²SCAN+rVV10": 250.0, "optB88-vdW": 250.0, "RPBE": 0.0}, {"member": "O2 and then H2", "note": "With shared crowding, 150 K. The precursor's own deposition leaves 50 K of rev-vdW-DF2's window if its carbon can also become graphite with no barrier. At 275 °C rev-vdW-DF2 favours solid C after Co(acac)3, by 0.77 eV an atom; and Co3O4 after O2, by 0.75 eV an atom. The model keeps such atoms on top, for another dose to remove, so a real film may be less pure, or that solid. With no Hubbard U, rev-vdW-DF2 forms CoO from its elements with a static energy of -1.58 eV, 32% less in size than r²SCAN+rVV10's -2.33, so it may miss an oxide. As the precursor lands, a ligand already lets go of much of its hold on the metal, so its binding includes that, and its first barriers aren't those of the whole molecule. Whether a search finds such a form is partly chance, and can make similar precursors' binding differ by over 2 eV. The precursor's carbon has no sink in the model's main runs, so any that stays shuts the face, and limits the growth by assumption. A lack of deposition by the precursor alone, or a window's upper end, is therefore no sign that it's stable. In the other limit, if its carbon can also become graphite with no barrier, which may be too easy, the precursor alone first goes on depositing at 175 °C in rev-vdW-DF2. Only bare C atoms and chains become graphite, so any other fragments can jam the face, and delay that by over 100 K. CoO leaves as fast as its vapour pressure in the model allows at 650 °C in RPBE. That rate is an upper bound, and the pressure can be several powers of ten off, so any etching, onset or end of growth there is unsure. Near or below the simulated amounts of C*, DFT's layers rebuild the face or react, so their saturation is unsure, and a real face may go on reacting.", "rev-vdW-DF2": 300.0, "r²SCAN+rVV10": 275.0, "optB88-vdW": 275.0, "RPBE": 0.0}, {"member": "O2 and then NH3", "note": "With shared crowding, 0 K. The precursor's own deposition leaves 0 K of rev-vdW-DF2's window if its carbon can also become graphite with no barrier. At 325 °C rev-vdW-DF2 favours solid C after Co(acac)3, by 0.75 eV an atom; and Co3O4 after O2, by 0.71 eV an atom; and Co3O4 after NH3, by 0.49 eV an atom. The model keeps such atoms on top, for another dose to remove, so a real film may be less pure, or that solid. With no Hubbard U, rev-vdW-DF2 forms CoO from its elements with a static energy of -1.58 eV, 32% less in size than r²SCAN+rVV10's -2.33, so it may miss an oxide. As the precursor lands, a ligand already lets go of much of its hold on the metal, so its binding includes that, and its first barriers aren't those of the whole molecule. Whether a search finds such a form is partly chance, and can make similar precursors' binding differ by over 2 eV. The precursor's carbon has no sink in the model's main runs, so any that stays shuts the face, and limits the growth by assumption. A lack of deposition by the precursor alone, or a window's upper end, is therefore no sign that it's stable. In the other limit, if its carbon can also become graphite with no barrier, which may be too easy, the precursor alone first goes on depositing at 175 °C in rev-vdW-DF2. Only bare C atoms and chains become graphite, so any other fragments can jam the face, and delay that by over 100 K. CoO leaves as fast as its vapour pressure in the model allows at 650 °C in RPBE. That rate is an upper bound, and the pressure can be several powers of ten off, so any etching, onset or end of growth there is unsure. Near or below the simulated amounts of C*, DFT's layers rebuild the face or react, so their saturation is unsure, and a real face may go on reacting.", "rev-vdW-DF2": 200.0, "r²SCAN+rVV10": 50.0, "optB88-vdW": 150.0, "RPBE": 0.0}, {"member": "O3", "note": "With shared crowding, 0 K. The precursor's own deposition leaves 0 K of rev-vdW-DF2's window if its carbon can also become graphite with no barrier. At 325 °C rev-vdW-DF2 favours solid C after Co(acac)3, by 0.75 eV an atom; and Co3O4 after O3, by 0.82 eV an atom. The model keeps such atoms on top, for another dose to remove, so a real film may be less pure, or that solid. With O2 or O3 alone, all 12 checked published processes of Co, Cu, Ni and W gave oxides, which can't grow in these cycles, so the growth of metallic Co is probably false. With no Hubbard U, rev-vdW-DF2 forms CoO from its elements with a static energy of -1.58 eV, 32% less in size than r²SCAN+rVV10's -2.33, so it may miss an oxide. As the precursor lands, a ligand already lets go of much of its hold on the metal, so its binding includes that, and its first barriers aren't those of the whole molecule. Whether a search finds such a form is partly chance, and can make similar precursors' binding differ by over 2 eV. The precursor's carbon has no sink in the model's main runs, so any that stays shuts the face, and limits the growth by assumption. A lack of deposition by the precursor alone, or a window's upper end, is therefore no sign that it's stable. In the other limit, if its carbon can also become graphite with no barrier, which may be too easy, the precursor alone first goes on depositing at 175 °C in rev-vdW-DF2. Only bare C atoms and chains become graphite, so any other fragments can jam the face, and delay that by over 100 K. CoO leaves as fast as its vapour pressure in the model allows at 650 °C in RPBE. That rate is an upper bound, and the pressure can be several powers of ten off, so any etching, onset or end of growth there is unsure. Near or below the simulated amounts of C*, DFT's layers rebuild the face or react, so their saturation is unsure, and a real face may go on reacting.", "rev-vdW-DF2": 200.0, "r²SCAN+rVV10": 50.0, "optB88-vdW": 150.0, "RPBE": 0.0}, {"member": "O3 and then H2", "note": "With shared crowding, 150 K. The precursor's own deposition leaves 50 K of rev-vdW-DF2's window if its carbon can also become graphite with no barrier. At 275 °C rev-vdW-DF2 favours solid C after Co(acac)3, by 0.77 eV an atom; and Co3O4 after O3, by 0.85 eV an atom. The model keeps such atoms on top, for another dose to remove, so a real film may be less pure, or that solid. With no Hubbard U, rev-vdW-DF2 forms CoO from its elements with a static energy of -1.58 eV, 32% less in size than r²SCAN+rVV10's -2.33, so it may miss an oxide. As the precursor lands, a ligand already lets go of much of its hold on the metal, so its binding includes that, and its first barriers aren't those of the whole molecule. Whether a search finds such a form is partly chance, and can make similar precursors' binding differ by over 2 eV. The precursor's carbon has no sink in the model's main runs, so any that stays shuts the face, and limits the growth by assumption. A lack of deposition by the precursor alone, or a window's upper end, is therefore no sign that it's stable. In the other limit, if its carbon can also become graphite with no barrier, which may be too easy, the precursor alone first goes on depositing at 175 °C in rev-vdW-DF2. Only bare C atoms and chains become graphite, so any other fragments can jam the face, and delay that by over 100 K. CoO leaves as fast as its vapour pressure in the model allows at 650 °C in RPBE. That rate is an upper bound, and the pressure can be several powers of ten off, so any etching, onset or end of growth there is unsure. Near or below the simulated amounts of C*, DFT's layers rebuild the face or react, so their saturation is unsure, and a real face may go on reacting.", "rev-vdW-DF2": 300.0, "r²SCAN+rVV10": 275.0, "optB88-vdW": 275.0, "RPBE": 0.0}, {"member": "Si2H6", "note": "With no Hubbard U, rev-vdW-DF2 forms CoO from its elements with a static energy of -1.58 eV, 32% less in size than r²SCAN+rVV10's -2.33, so it may miss an oxide. As the precursor lands, a ligand already lets go of much of its hold on the metal, so its binding includes that, and its first barriers aren't those of the whole molecule. Whether a search finds such a form is partly chance, and can make similar precursors' binding differ by over 2 eV. The precursor's carbon has no sink in the model's main runs, so any that stays shuts the face, and limits the growth by assumption. A lack of deposition by the precursor alone, or a window's upper end, is therefore no sign that it's stable. In the other limit, if its carbon can also become graphite with no barrier, which may be too easy, the precursor alone first goes on depositing at 175 °C in rev-vdW-DF2. Only bare C atoms and chains become graphite, so any other fragments can jam the face, and delay that by over 100 K. Near or below the simulated amounts of C*, DFT's layers rebuild the face or react, so their saturation is unsure, and a real face may go on reacting.", "rev-vdW-DF2": 0.0, "r²SCAN+rVV10": 0.0, "optB88-vdW": 0.0, "RPBE": 0.0}, {"member": "SiH(CH3)3", "note": "With no Hubbard U, rev-vdW-DF2 forms CoO from its elements with a static energy of -1.58 eV, 32% less in size than r²SCAN+rVV10's -2.33, so it may miss an oxide. As the precursor lands, a ligand already lets go of much of its hold on the metal, so its binding includes that, and its first barriers aren't those of the whole molecule. Whether a search finds such a form is partly chance, and can make similar precursors' binding differ by over 2 eV. The precursor's carbon has no sink in the model's main runs, so any that stays shuts the face, and limits the growth by assumption. A lack of deposition by the precursor alone, or a window's upper end, is therefore no sign that it's stable. In the other limit, if its carbon can also become graphite with no barrier, which may be too easy, the precursor alone first goes on depositing at 175 °C in rev-vdW-DF2. Only bare C atoms and chains become graphite, so any other fragments can jam the face, and delay that by over 100 K. Near or below the simulated amounts of C*, DFT's layers rebuild the face or react, so their saturation is unsure, and a real face may go on reacting.", "rev-vdW-DF2": 0.0, "r²SCAN+rVV10": 0.0, "optB88-vdW": 0.0, "RPBE": 0.0}, {"member": "SiH4", "note": "With no Hubbard U, rev-vdW-DF2 forms CoO from its elements with a static energy of -1.58 eV, 32% less in size than r²SCAN+rVV10's -2.33, so it may miss an oxide. As the precursor lands, a ligand already lets go of much of its hold on the metal, so its binding includes that, and its first barriers aren't those of the whole molecule. Whether a search finds such a form is partly chance, and can make similar precursors' binding differ by over 2 eV. The precursor's carbon has no sink in the model's main runs, so any that stays shuts the face, and limits the growth by assumption. A lack of deposition by the precursor alone, or a window's upper end, is therefore no sign that it's stable. In the other limit, if its carbon can also become graphite with no barrier, which may be too easy, the precursor alone first goes on depositing at 175 °C in rev-vdW-DF2. Only bare C atoms and chains become graphite, so any other fragments can jam the face, and delay that by over 100 K. Near or below the simulated amounts of C*, DFT's layers rebuild the face or react, so their saturation is unsure, and a real face may go on reacting.", "rev-vdW-DF2": 0.0, "r²SCAN+rVV10": 0.0, "optB88-vdW": 0.0, "RPBE": 0.0}, {"member": "Zn(C2H5)2", "note": "With no Hubbard U, rev-vdW-DF2 forms CoO from its elements with a static energy of -1.58 eV, 32% less in size than r²SCAN+rVV10's -2.33, so it may miss an oxide. As the precursor lands, a ligand already lets go of much of its hold on the metal, so its binding includes that, and its first barriers aren't those of the whole molecule. Whether a search finds such a form is partly chance, and can make similar precursors' binding differ by over 2 eV. The precursor's carbon has no sink in the model's main runs, so any that stays shuts the face, and limits the growth by assumption. A lack of deposition by the precursor alone, or a window's upper end, is therefore no sign that it's stable. In the other limit, if its carbon can also become graphite with no barrier, which may be too easy, the precursor alone first goes on depositing at 175 °C in rev-vdW-DF2. Only bare C atoms and chains become graphite, so any other fragments can jam the face, and delay that by over 100 K. Zn leaves as fast as its vapour pressure in the model allows at 50 to 200 °C in rev-vdW-DF2; 200 to 650 °C in r²SCAN+rVV10; 50 to 175 °C in optB88-vdW. That rate is an upper bound, and the pressure can be several powers of ten off, so any etching, onset or end of growth there is unsure. Near or below the simulated amounts of C*, DFT's layers rebuild the face or react, so their saturation is unsure, and a real face may go on reacting.", "rev-vdW-DF2": 0.0, "r²SCAN+rVV10": 0.0, "optB88-vdW": 0.0, "RPBE": 0.0}, {"member": "chd", "note": "With no Hubbard U, rev-vdW-DF2 forms CoO from its elements with a static energy of -1.58 eV, 32% less in size than r²SCAN+rVV10's -2.33, so it may miss an oxide. As the precursor lands, a ligand already lets go of much of its hold on the metal, so its binding includes that, and its first barriers aren't those of the whole molecule. Whether a search finds such a form is partly chance, and can make similar precursors' binding differ by over 2 eV. The precursor's carbon has no sink in the model's main runs, so any that stays shuts the face, and limits the growth by assumption. A lack of deposition by the precursor alone, or a window's upper end, is therefore no sign that it's stable. In the other limit, if its carbon can also become graphite with no barrier, which may be too easy, the precursor alone first goes on depositing at 175 °C in rev-vdW-DF2. Only bare C atoms and chains become graphite, so any other fragments can jam the face, and delay that by over 100 K. At 275 °C in r²SCAN+rVV10 the cycles don't settle, but swing, and their mean is given. Such swings need the model's uniform layer, and may not be real. Near or below the simulated amounts of C*, DFT's layers rebuild the face or react, so their saturation is unsure, and a real face may go on reacting.", "rev-vdW-DF2": 0.0, "r²SCAN+rVV10": 0.0, "optB88-vdW": 0.0, "RPBE": 0.0}], "agreement": {"margin": 25.0, "all methods but RPBE": {"on_each_member's_sign": {"agree": 12, "disagree": 0, "too_close_to_tell": 17}, "on_each_pair's_order": {"agree": 208, "disagree": 9, "too_close_to_tell": 189}}, "all methods": {"on_each_member's_sign": {"agree": 0, "disagree": 0, "too_close_to_tell": 29}, "on_each_pair's_order": {"agree": 0, "disagree": 9, "too_close_to_tell": 397}}, "r²SCAN+rVV10 against rev-vdW-DF2": {"on_each_member's_sign": {"agree": 12, "disagree": 0, "too_close_to_tell": 17}, "on_each_pair's_order": {"agree": 221, "disagree": 9, "too_close_to_tell": 176}, "mean_difference": -31.9, "mean_absolute_difference_as_percent_of_the_mean_size": 38.2, "mean_absolute_difference_in_changes_between_members_as_percent_of_their_mean_size": 47.2}, "optB88-vdW against rev-vdW-DF2": {"on_each_member's_sign": {"agree": 14, "disagree": 0, "too_close_to_tell": 15}, "on_each_pair's_order": {"agree": 242, "disagree": 0, "too_close_to_tell": 164}, "mean_difference": 2.59, "mean_absolute_difference_as_percent_of_the_mean_size": 18.6, "mean_absolute_difference_in_changes_between_members_as_percent_of_their_mean_size": 25.5}, "RPBE against rev-vdW-DF2": {"on_each_member's_sign": {"agree": 0, "disagree": 0, "too_close_to_tell": 29}, "on_each_pair's_order": {"agree": 0, "disagree": 0, "too_close_to_tell": 406}, "mean_difference": -87.9, "mean_absolute_difference_as_percent_of_the_mean_size": 100.0, "mean_absolute_difference_in_changes_between_members_as_percent_of_their_mean_size": 100.0}}}]}